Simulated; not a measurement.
{"formula": "La6N5", "space_group": "C2/m", "property": "plasma frequency and Fermi velocity", "method": {"name": "r²SCAN", "program": "The DFT code and BoltzTraP2 26.3.1", "known_error": "In our tests on 28 metals, its plasma frequencies missed the measured ones by 13% in the median and were mostly too high, most of all in the magnets Fe and FeSn, at 1.7 and 2.6 times the measured."}, "notes": ["BoltzTraP2 interpolated the bands from 282 irreducible k-points. The sums over the Fermi surface are at 300 K, without spin–orbit coupling. The plasma frequency is Drude's, unscreened. All electrons are taken to have one mean free path λ, which isn't calculated. Correlations that make electrons heavier are left out.", "These are the figures of the magnetic order that is given, and can change much with that order.", "The remaining notes are on the crystal's structure and ground state.", "r²SCAN can give a metal moments that are too large, or that the real one lacks, and can choose the wrong order."], "values": {"plasma_frequency_eV": 3.18, "rms_fermi_velocity_1e5_m_per_s": 5.05, "resistivity_times_mean_free_path_1e-16_ohm_m2": 25.5, "lowest_plasma_frequency_eV": 2.83, "highest_plasma_frequency_eV": 3.39, "resistivity_times_mean_free_path_along_best_axis_1e-16_ohm_m2": 21.9, "resistivity_times_mean_free_path_along_worst_axis_1e-16_ohm_m2": 30.9, "spin_polarisation_of_current_percent": -3}, "structure": {"cell": {"a": 6.51, "b": 11.267, "c": 6.49, "beta": 109.92}, "sites": [["La", "4i", 0.2329, 0, 0.7638], ["La", "8j", 0.2407, 0.1757, 0.2462], ["N", "2a", 0, 0, 0], ["N", "4g", 0, 0.3244, 0], ["N", "4h", 0, 0.1637, 0.5]], "relaxed_in": "r²SCAN", "starting_structure": "a calculated one from the Alexandria database"}, "ground_state": {"method": "r²SCAN", "program": "dft", "energy_above_hull_meV_per_atom": 0, "magnetic_order": "ferromagnetic"}, "notes_on_the_results": {"notes": ["The plasma frequency is 3.39 eV along b, 3.29 at 16° from a and 2.83 at 16° from the normal to the ab plane, with a root mean square of 3.18.", "The resistivity times λ is 21.9 × 10⁻¹⁶ Ω m² along b, 25.2 at 13° from a and 30.9 at 13° from the normal to the ab plane, with a harmonic mean of 25.5.", "The mean plasma frequency is 2.22 eV for the majority spin and 2.28 eV for the minority spin, which add in squares. In these sums the two spins have 0.15 and 0.16 states per eV and atom, with root-mean-square velocities of 5.04 and 5.07 × 10⁵ m/s. With one relaxation time, the current's spin polarisation is 3%, in favour of the minority spin."]}, "run_times": {"this_property": ["r²SCAN single point with band energies, 3 runs (11 atoms, 448 k-points, spin-polarised): from 34 s (bands at 100 k-points) to 55 s (bands at 320 k-points) on 16 vCPUs (AMD EPYC), summing to 2.2 min.", "BoltzTraP2, band interpolation and Boltzmann transport, 2 runs (11 atoms, 7 bands): 4 s (100 irreducible k-points) and 4 s (282 irreducible k-points) on 4 vCPUs (Intel Xeon).", "Together these used 36 vCPU-minutes."]}}